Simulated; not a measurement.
{"formula": "K2AgVS4", "space_group": "Fddd", "property": "Seebeck coefficient against doping and temperature", "of": {"carriers": "electrons"}, "method": {"name": "Boltzmann equation at a constant relaxation time, on r²SCAN's bands with spin–orbit coupling and without rVV10", "program": "The DFT code and BoltzTraP2 26.3.1", "known_error": "In our only tests with gaps over 1 eV in r²SCAN, on three oxides and TiCoSb, whose gaps reach 2.2 eV, it fell short of all 14 measured coefficients, typically by a third. Our checks add no k-points between the lines that a note describes, so a value can occasionally be off by several times what they show, above all where many bands cross near an edge, as in a supercell."}, "notes": ["Each mass is that of one parabolic band with as many electrons and the same conductivity or Seebeck coefficient.", "The values without an axis are for grains of all orientations side by side.", "While one sign of carrier conducts, the coefficient depends on how the relaxation time changes with energy, and not on its length. The second set of values has scattering in proportion to the density of states, which in doped crystals missed measurements by more, nearly always falling short, and sometimes had the wrong sign.", "Doping only moves the Fermi level in the static crystal's bands, which is crude at 10²¹ per cm³. Phonon drag and polarons are left out, and whether the crystal can be so doped or so heated isn't calculated.", "The remaining notes are on the crystal's structure and ground state.", "r²SCAN+rVV10 puts Cu's and Ag's filled d levels too high, so such a compound's gap is typically 0.6 to 1.1 eV too narrow, and can close."], "caution": "Some of these results are doubtful; see the notes after them.", "structure": {"origin_choice": 2, "cell": {"a": 5.765, "b": 12.811, "c": 21.943}, "sites": [["K", "16g", 0.125, 0.125, 0.443], ["Ag", "8a", 0.125, 0.125, 0.125], ["V", "8b", 0.125, 0.125, 0.625], ["S", "32h", 0.0787, 0.2733, 0.9332]], "relaxed_in": "r²SCAN+rVV10", "starting_structure": "a measured one from the Crystallography Open Database"}, "values": {"net_doping_per_cm3": [1e+18, 1e+19, 1e+20, 1e+21], "seebeck_coefficient_microvolt_per_K": {"300 K": [-710, -512, -315, -131], "600 K": [-801, -602, -405, -213], "900 K": [-798, -644, -446, -250]}, "seebeck_coefficient_with_scattering_by_density_of_states_microvolt_per_K": {"300 K": [-663, -464, -267, -72], "600 K": [-752, -553, -356, -166], "900 K": [-699, -625, -429, -240]}, "seebeck_coefficient_by_axis_microvolt_per_K": {"a": {"300 K": [-709, -511, -314, -130], "600 K": [-795, -596, -398, -206], "900 K": [-751, -631, -434, -237]}, "b": {"300 K": [-706, -507, -310, -122], "600 K": [-803, -605, -408, -218], "900 K": [-835, -655, -457, -263]}, "c": {"300 K": [-733, -535, -339, -165], "600 K": [-811, -612, -414, -218], "900 K": [-812, -640, -442, -243]}}, "conductivity_over_relaxation_time_1e18_per_ohm_m_s": {"300 K": [0.0054, 0.054, 0.53, 4.7], "600 K": [0.0035, 0.035, 0.34, 3.1], "900 K": [0.0027, 0.026, 0.26, 2.4]}, "conductivity_over_relaxation_time_by_axis_1e18_per_ohm_m_s": {"a": {"300 K": [0.0068, 0.068, 0.67, 5.9], "600 K": [0.0043, 0.043, 0.42, 3.8], "900 K": [0.0032, 0.031, 0.3, 2.8]}, "b": {"300 K": [0.0075, 0.075, 0.74, 6.3], "600 K": [0.0047, 0.047, 0.46, 4.2], "900 K": [0.0037, 0.036, 0.36, 3.4]}, "c": {"300 K": [0.0019, 0.019, 0.19, 1.8], "600 K": [0.0014, 0.014, 0.14, 1.3], "900 K": [0.0011, 0.011, 0.11, 1.0]}}, "undoped_seebeck_coefficient_microvolt_per_K": {"900 K": 672}, "undoped_seebeck_coefficient_with_scattering_by_density_of_states_microvolt_per_K": {"900 K": 815}, "undoped_seebeck_coefficient_by_axis_microvolt_per_K": {"a": {"900 K": 820}, "b": {"900 K": 333}, "c": {"900 K": 471}}, "undoped_conductivity_over_relaxation_time_1e18_per_ohm_m_s": {"900 K": 0.0011}, "undoped_conductivity_over_relaxation_time_by_axis_1e18_per_ohm_m_s": {"a": {"900 K": 0.0021}, "b": {"900 K": 0.00076}, "c": {"900 K": 0.0003}}, "undoped_carriers_of_each_sign_per_cm3": {"900 K": 6.3e+16}, "fermi_level_above_the_conduction_band_bottom_eV": {"300 K": [-0.15, -0.09, -0.03, 0.05], "600 K": [-0.37, -0.25, -0.13, 0.0], "900 K": [-0.61, -0.43, -0.25, -0.07]}, "conductivity_mass_in_electron_masses": {"300 K": [5.2, 5.3, 5.3, 6.0], "600 K": [8.2, 8.2, 8.2, 9.1], "900 K": [11, 11, 11, 12]}, "seebeck_mass_in_electron_masses": {"300 K": [5.4, 5.4, 5.3, 5.1], "600 K": [5.4, 5.4, 5.4, 5.4], "900 K": [5.0, 5.0, 5.0, 4.9]}, "highest_power_factor_over_relaxation_time_1e10_W_per_m_K2_s": {"300 K": 8.5, "600 K": 14, "900 K": 15}, "doping_at_that_power_factor_per_cm3": {"300 K": 6e+20, "600 K": 1e+21, "900 K": 1e+21}, "seebeck_coefficient_at_that_power_factor_microvolt_per_K": {"300 K": -168, "600 K": -213, "900 K": -250}, "gap_of_these_bands_eV": 1.53}, "ground_state": {"method": "r²SCAN+rVV10", "program": "dft", "energy_above_hull_meV_per_atom": 0, "magnetic_order": "none"}, "notes_on_the_results": {"notes": ["The undoped crystal's own electrons and holes change the coefficient by 10 μV/K or more up to 10¹⁸ per cm³ at 900 K, and the second set's often at heavier doping and lower temperature too. Those values hang on the gap, and on giving electrons and holes the same relaxation time. r²SCAN usually makes a gap too narrow. HSE06 gives these bands a gap of 2.32 eV.", "The electrons are so heavy that they may hop rather than move in bands, which the calculation assumes.", "The bands have a gap of 1.53 eV, against a gap of 1.54 eV without spin–orbit coupling.", "Within 0.3 eV of their bottom, the conduction bands have minima at Γ (one valley), at the zone-boundary point k = (0, 0, 1) (one valley, 0.02 eV higher), at Γ (one valley, 0.12 eV higher) and at the zone-boundary point k = (0, 0, 1) (one valley, 0.14 eV higher). Here k is in the reciprocal axes of the conventional cell. Valleys with a barrier of under 15 meV between them count as one. Where two bands cross, the interpolation can make the crossing look like a valley.", "The sums count the calculated bands' states within 1.2 eV of the band edges, with BoltzTraP2's limit on the Fermi function's argument (fd._FD_XMAX) set to 60. For the second set, our script finds the mean squared velocity at each energy in bins of 0.005 meV, on up to eight randomly shifted k-meshes.", "BoltzTraP2 interpolated the bands from 392 k-points that symmetry leaves distinct, and misses further points near the edges by about 1 meV. The crystal's lattice planes lie up to 11.0 Å apart, so each k-point near a band edge was put on a line of 16 across the zone, at right angles to those planes. As a check, the sums were repeated with lines of half as many, and with a Fourier series that is smoother from one line to the next, each time with other random shifts. That changes the given tables of Seebeck coefficients and conductivities by 3% or less, with a coefficient's size taken as at least 86 μV/K and at most 500.", "The undoped values hang on the gap, and the coefficient above all on the assumption that electrons and holes have the same relaxation time. At 900 K they hold only for a perfect crystal, since a real one's defects can outnumber so few carriers. At 300 and 600 K so few carriers cross the gap that they aren't given.", "The highest power factor is sought among the dopings of 10¹⁷ to 10²¹ per cm³ that give the coefficient the carriers' own sign, and leave the Fermi level within 0.5 eV of the gap. At 600 and 900 K it is still rising at one of those limits."]}, "run_times": {"this_property": ["r²SCAN single point, 2 runs (16 atoms): 11 s (32 k-points) and 20 s (120 k-points) on 4 vCPUs (AMD EPYC).", "r²SCAN single point with band energies (16 atoms, 32 k-points, bands at 43 k-points): 10 s on 16 vCPUs (AMD EPYC).", "r²SCAN single point with band energies, 2 runs (16 atoms, 32 k-points): 15 s (bands at 26 k-points) and 16 s (bands at 28 k-points) on 4 vCPUs (AMD EPYC).", "r²SCAN+SOC single point with band energies, 2 runs (16 atoms, 32 k-points): 21 s (bands at 32 k-points) and 47 s (bands at 101 k-points) on 16 vCPUs (AMD EPYC).", "r²SCAN+SOC single point with band energies, 2 runs (16 atoms, 32 k-points): 71 s (bands at 153 k-points) and 2.1 min (bands at 152 k-points) on 16 vCPUs (Intel Xeon).", "BoltzTraP2, band interpolation and Boltzmann transport, 3 runs (16 atoms, 16 bands): from 12 s (218 irreducible k-points) to 15 s (392 irreducible k-points) on 4 vCPUs (Intel Xeon), summing to 42 s.", "BoltzTraP2, band interpolation and search for valleys (16 atoms, 16 bands, 93 irreducible k-points): 2 s on 4 vCPUs (Intel Xeon).", "Together these used 80 vCPU-minutes."]}}